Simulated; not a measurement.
{"material": "InAs/Hg₀.₀₆₂₅Cd₀.₉₃₇₅Se on GaSb(110)", "family": "junctions between semiconductors of different families", "design": {"substrate": "GaSb", "face": "110", "first": "InAs", "second": "Hg0.0625Cd0.9375Se"}, "junction": "InAs/Hg₀.₀₆₂₅Cd₀.₉₃₇₅Se on GaSb(110)", "substrate": "GaSb", "face": "110", "method": "VASP. Each layer is strained to the substrate's lattice and relaxed in r²SCAN+rVV10. Its band edges are HSE06's, plus the shift that spin–orbit coupling gives the valence edge in r²SCAN. A superlattice of the two, relaxed in r²SCAN, lines them up. An alloy's conduction edge is the centre of its lowest unfolded valley. Its valence edge comes from the centre of its cell's three top levels, split again by the standard three-band formula, with its parents' calculated splitting under this strain and the cell's own strength of spin–orbit coupling.", "check_against_measurements": {"summary": "Against 14 measured junctions between families, the barrier for holes missed by 0.38 eV on average and by up to 0.75. Ten have germanium or its tin alloy as one side, six of them from one laboratory, and all ten steps came out too large in size. Only two join a III–V to a II–VI, and both came out about 0.2 eV too small. The other two, with silicon and copper chloride, came out 0.6 eV too small, and silicon-rich layers were left out of these rules after that was seen. Ten were measured on (001), where the offset depends on the interface's make-up, and all were calculated on (110). Barriers for electrons missed by 0.34 on average, their changes were no better than predicting none, and the gaps weren't scored.", "properties": {"barrier for holes": {"bar": "missed, with values 0.38 eV off on average against a bar of 0.34, though its error in a change is 0.17 where predicting no change has 0.49", "least_change_taken_as_resolved": "0.65 eV"}}, "failed": {"barrier for electrons": "an error in a change of 0.34 eV, against a bar of 0.17 and 0.33 for predicting no change"}}, "limits": "The atoms are at rest and the interfaces abrupt. Each layer is taken as coherent and uniform, whether or not it could be grown so. This method's gaps are mostly too small, by up to about 0.3 eV in cubic III–V compounds, 0.5 in cubic II–VI ones and 0.9 in ZnO, so it can close a narrow gap that is really open. Real interfaces between families mix and dope each other, which is left out. Against the centre of the top levels in cells of 256 atoms, in r²SCAN without spin–orbit coupling, an alloy's valence edge was mostly within 0.04 eV, but up to 0.12 too low in alloys of very unlike anions, whose highest, partly localised level lay up to 0.18 above it. The small cell also mixes the valleys, so the conduction edge can lie 0.3 eV above the cell's lowest level, and is then uncertain by about 0.1.", "definition": "A barrier is the step in energy that a carrier meets in passing from the first layer into the second, as the mean of the superlattice's two interfaces. For electrons it is the second layer's conduction edge less the first's, and for holes the first layer's valence edge less the second's.", "barriers_eV": {"HSE06": {"electrons": 0.263, "holes": 0.755}, "HSE06 with spin–orbit coupling": {"electrons": 0.263, "holes": 0.745}}, "alignment_as_calculated": "of type I, with both carriers in the first layer, though its smaller barrier is near enough to zero for the method's error to change the type", "first_layer": {"material": "InAs", "cell": "four atoms", "unstrained_a_by_Vegards_law_A": 6.086, "mean_strain_in_plane_percent": 0.38, "strain_along_growth_axis_percent": -0.23, "mean_tensile_stress_in_plane_GPa": 0.4, "mean_bond_lengths_A": {"In–As": 2.64}, "band_gap_eV": {"HSE06": 0.354, "HSE06 with spin–orbit coupling": 0.253}, "HSE06_valleys_above_conduction_edge_eV": {"Γ": [-0.0], "L": [1.18, 1.18, 1.23, 1.23], "X": [1.77, 1.77, 1.79], "Δ": [1.84, 1.84, 1.85]}, "r2SCAN_splitting_of_top_two_valence_bands_eV": 0.031, "structure_before_relaxing": {"cell_A": [[4.32, 0.0, 0.0], [0.0, 6.109, 0.0], [0.0, 0.0, 4.294]], "symbols": ["In", "As", "In", "As"], "positions_A": [[0.0, 0.0, 1.073], [0.0, 1.527, 3.22], [2.16, 3.054, 3.22], [2.16, 4.582, 1.073]]}, "structure_after_relaxing": {"cell_A": [[4.32, 0.0, 0.0], [0.0, 6.109, 0.0], [0.0, 0.0, 4.293]], "symbols": ["In", "As", "In", "As"], "positions_A": [[-0.0, -0.002, 1.073], [0.0, 1.529, 3.22], [2.16, 3.052, 3.22], [2.16, 4.584, 1.073]]}}, "second_layer": {"material": "Hg0.0625Cd0.9375Se", "cell": "one special quasirandom structure of 32 atoms", "unstrained_a_by_Vegards_law_A": 6.118, "mean_strain_in_plane_percent": -0.15, "strain_along_growth_axis_percent": 0.15, "mean_tensile_stress_in_plane_GPa": -0.1, "mean_bond_lengths_A": {"Cd–Se": 2.647, "Hg–Se": 2.668}, "band_gap_eV": {"HSE06": 1.372, "HSE06 with spin–orbit coupling": 1.262}, "HSE06_valleys_above_conduction_edge_eV": {"Γ": [0.0], "L": [1.86, 1.86, 1.85, 1.85], "X": [2.57, 2.57, 2.57], "Δ": [2.67, 2.67, 2.67]}, "splitting_of_top_two_valence_bands_from_its_parents_under_this_strain_eV": 0.009, "small_cells_own_highest_level_above_the_valence_edge_eV": -0.001, "structure_before_relaxing": {"cell_A": [[8.639, 0.0, 0.0], [0.0, 12.218, 0.0], [0.0, 0.0, 8.66]], "symbols": ["Hg", "Se", "Cd", "Se", "Cd", "Se", "Cd", "Se", "Cd", "Se", "Cd", "Se", "Cd", "Se", "Cd", "Se", "Cd", "Se", "Cd", "Se", "Cd", "Se", "Cd", "Se", "Cd", "Se", "Cd", "Se", "Cd", "Se", "Cd", "Se"], "positions_A": [[0.0, 0.0, 1.082], [0.0, 1.527, 3.247], [2.16, 3.054, 3.247], [2.16, 4.582, 1.082], [0.0, 0.0, 5.412], [0.0, 1.527, 7.577], [2.16, 3.054, 7.577], [2.16, 4.582, 5.412], [0.0, 6.109, 1.082], [0.0, 7.636, 3.247], [2.16, 9.164, 3.247], [2.16, 10.691, 1.082], [0.0, 6.109, 5.412], [0.0, 7.636, 7.577], [2.16, 9.164, 7.577], [2.16, 10.691, 5.412], [4.32, 0.0, 1.082], [4.32, 1.527, 3.247], [6.48, 3.054, 3.247], [6.48, 4.582, 1.082], [4.32, 0.0, 5.412], [4.32, 1.527, 7.577], [6.48, 3.054, 7.577], [6.48, 4.582, 5.412], [4.32, 6.109, 1.082], [4.32, 7.636, 3.247], [6.48, 9.164, 3.247], [6.48, 10.691, 1.082], [4.32, 6.109, 5.412], [4.32, 7.636, 7.577], [6.48, 9.164, 7.577], [6.48, 10.691, 5.412]]}, "structure_after_relaxing": {"cell_A": [[8.639, 0.0, 0.0], [0.0, 12.218, 0.0], [0.0, 0.0, 8.666]], "symbols": ["Hg", "Se", "Cd", "Se", "Cd", "Se", "Cd", "Se", "Cd", "Se", "Cd", "Se", "Cd", "Se", "Cd", "Se", "Cd", "Se", "Cd", "Se", "Cd", "Se", "Cd", "Se", "Cd", "Se", "Cd", "Se", "Cd", "Se", "Cd", "Se"], "positions_A": [[0.0, 0.001, 1.083], [0.0, 1.539, 3.265], [2.164, 3.06, 3.25], [2.16, 4.581, 1.083], [-0.0, -0.004, 5.416], [0.0, 1.539, 7.567], [2.164, 3.06, 7.582], [2.16, 4.583, 5.416], [-0.0, 6.111, 1.083], [-0.0, 7.634, 3.25], [2.16, 9.161, 3.254], [2.176, 10.676, 1.083], [-0.0, 6.111, 5.416], [-0.0, 7.634, 7.582], [2.16, 9.161, 7.578], [2.161, 10.689, 5.416], [4.32, 0.007, 1.083], [4.32, 1.526, 3.25], [6.475, 3.06, 3.25], [6.479, 4.581, 1.083], [4.32, 0.002, 5.416], [4.32, 1.526, 7.582], [6.475, 3.06, 7.582], [6.479, 4.583, 5.416], [4.32, 6.11, 1.083], [4.32, 7.632, 3.25], [6.479, 9.161, 3.254], [6.464, 10.676, 1.083], [4.32, 6.111, 5.416], [4.32, 7.632, 7.582], [6.479, 9.161, 7.578], [6.479, 10.689, 5.416]]}}, "superlattice_before_relaxing": {"cell_A": [[8.639, 0.0, 0.0], [0.0, 12.218, 0.0], [0.0, 0.0, 34.505]], "symbols": ["In", "As", "In", "As", "In", "As", "In", "As", "In", "As", "In", "As", "In", "As", "In", "As", "In", "As", "In", "As", "In", "As", "In", "As", "In", "As", "In", "As", "In", "As", "In", "As", "In", "As", "In", "As", "In", "As", "In", "As", "In", "As", "In", "As", "In", "As", "In", "As", "In", "As", "In", "As", "In", "As", "In", "As", "In", "As", "In", "As", "In", "As", "In", "As", "Hg", "Se", "Cd", "Se", "Cd", "Se", "Cd", "Se", "Cd", "Se", "Cd", "Se", "Cd", "Se", "Cd", "Se", "Cd", "Se", "Cd", "Se", "Cd", "Se", "Cd", "Se", "Cd", "Se", "Cd", "Se", "Cd", "Se", "Cd", "Se", "Hg", "Se", "Cd", "Se", "Cd", "Se", "Cd", "Se", "Cd", "Se", "Cd", "Se", "Cd", "Se", "Cd", "Se", "Cd", "Se", "Cd", "Se", "Cd", "Se", "Cd", "Se", "Cd", "Se", "Cd", "Se", "Cd", "Se", "Cd", "Se"], "positions_A": [[0.0, 12.216, 1.073], [0.0, 1.529, 3.22], [2.16, 3.052, 3.22], [2.16, 4.584, 1.073], [0.0, 12.216, 5.367], [0.0, 1.529, 7.513], [2.16, 3.052, 7.513], [2.16, 4.584, 5.367], [0.0, 12.216, 9.66], [0.0, 1.529, 11.807], [2.16, 3.052, 11.807], [2.16, 4.584, 9.66], [0.0, 12.216, 13.953], [0.0, 1.529, 16.1], [2.16, 3.052, 16.1], [2.16, 4.584, 13.953], [0.0, 6.107, 1.073], [0.0, 7.638, 3.22], [2.16, 9.161, 3.22], [2.16, 10.693, 1.073], [0.0, 6.107, 5.367], [0.0, 7.638, 7.513], [2.16, 9.161, 7.513], [2.16, 10.693, 5.367], [0.0, 6.107, 9.66], [0.0, 7.638, 11.807], [2.16, 9.161, 11.807], [2.16, 10.693, 9.66], [0.0, 6.107, 13.953], [0.0, 7.638, 16.1], [2.16, 9.161, 16.1], [2.16, 10.693, 13.953], [4.32, 12.216, 1.073], [4.32, 1.529, 3.22], [6.48, 3.052, 3.22], [6.48, 4.584, 1.073], [4.32, 12.216, 5.367], [4.32, 1.529, 7.513], [6.48, 3.052, 7.513], [6.48, 4.584, 5.367], [4.32, 12.216, 9.66], [4.32, 1.529, 11.807], [6.48, 3.052, 11.807], [6.48, 4.584, 9.66], [4.32, 12.216, 13.953], [4.32, 1.529, 16.1], [6.48, 3.052, 16.1], [6.48, 4.584, 13.953], [4.32, 6.107, 1.073], [4.32, 7.638, 3.22], [6.48, 9.161, 3.22], [6.48, 10.693, 1.073], [4.32, 6.107, 5.367], [4.32, 7.638, 7.513], [6.48, 9.161, 7.513], [6.48, 10.693, 5.367], [4.32, 6.107, 9.66], [4.32, 7.638, 11.807], [6.48, 9.161, 11.807], [6.48, 10.693, 9.66], [4.32, 6.107, 13.953], [4.32, 7.638, 16.1], [6.48, 9.161, 16.1], [6.48, 10.693, 13.953], [-0.0, 0.001, 18.257], [-0.0, 1.539, 20.439], [2.164, 3.06, 20.423], [2.16, 4.581, 18.257], [-0.0, 12.214, 22.589], [-0.0, 1.539, 24.74], [2.164, 3.06, 24.756], [2.16, 4.583, 22.589], [-0.0, 6.111, 18.257], [-0.0, 7.634, 20.423], [2.16, 9.161, 20.427], [2.176, 10.676, 18.257], [-0.0, 6.111, 22.589], [-0.0, 7.634, 24.756], [2.16, 9.161, 24.752], [2.161, 10.689, 22.589], [4.32, 0.007, 18.257], [4.32, 1.526, 20.424], [6.475, 3.06, 20.423], [6.479, 4.581, 18.257], [4.32, 0.002, 22.589], [4.32, 1.526, 24.755], [6.475, 3.06, 24.756], [6.479, 4.583, 22.589], [4.32, 6.11, 18.257], [4.32, 7.632, 20.424], [6.479, 9.161, 20.427], [6.464, 10.676, 18.257], [4.32, 6.111, 22.589], [4.32, 7.632, 24.755], [6.479, 9.161, 24.752], [6.479, 10.689, 22.589], [-0.0, 0.001, 26.922], [-0.0, 1.539, 29.104], [2.164, 3.06, 29.089], [2.16, 4.581, 26.922], [-0.0, 12.214, 31.255], [-0.0, 1.539, 33.406], [2.164, 3.06, 33.421], [2.16, 4.583, 31.255], [-0.0, 6.111, 26.922], [-0.0, 7.634, 29.089], [2.16, 9.161, 29.093], [2.176, 10.676, 26.922], [-0.0, 6.111, 31.255], [-0.0, 7.634, 33.421], [2.16, 9.161, 33.417], [2.161, 10.689, 31.255], [4.32, 0.007, 26.922], [4.32, 1.526, 29.089], [6.475, 3.06, 29.089], [6.479, 4.581, 26.922], [4.32, 0.002, 31.255], [4.32, 1.526, 33.421], [6.475, 3.06, 33.421], [6.479, 4.583, 31.255], [4.32, 6.11, 26.922], [4.32, 7.632, 29.089], [6.479, 9.161, 29.093], [6.464, 10.676, 26.922], [4.32, 6.111, 31.255], [4.32, 7.632, 33.421], [6.479, 9.161, 33.417], [6.479, 10.689, 31.255]]}, "superlattice_after_relaxing": {"cell_A": [[8.639, 0.0, 0.0], [0.0, 12.218, 0.0], [0.0, 0.0, 34.505]], "symbols": ["In", "As", "In", "As", "In", "As", "In", "As", "In", "As", "In", "As", "In", "As", "In", "As", "In", "As", "In", "As", "In", "As", "In", "As", "In", "As", "In", "As", "In", "As", "In", "As", "In", "As", "In", "As", "In", "As", "In", "As", "In", "As", "In", "As", "In", "As", "In", "As", "In", "As", "In", "As", "In", "As", "In", "As", "In", "As", "In", "As", "In", "As", "In", "As", "Hg", "Se", "Cd", "Se", "Cd", "Se", "Cd", "Se", "Cd", "Se", "Cd", "Se", "Cd", "Se", "Cd", "Se", "Cd", "Se", "Cd", "Se", "Cd", "Se", "Cd", "Se", "Cd", "Se", "Cd", "Se", "Cd", "Se", "Cd", "Se", "Hg", "Se", "Cd", "Se", "Cd", "Se", "Cd", "Se", "Cd", "Se", "Cd", "Se", "Cd", "Se", "Cd", "Se", "Cd", "Se", "Cd", "Se", "Cd", "Se", "Cd", "Se", "Cd", "Se", "Cd", "Se", "Cd", "Se", "Cd", "Se"], "positions_A": [[0.0, 12.227, 1.157], [0.0, 1.638, 3.219], [2.16, 3.161, 3.22], [2.16, 4.639, 1.055], [0.0, 12.313, 5.361], [0.0, 1.631, 7.504], [2.16, 3.15, 7.517], [2.16, 4.683, 5.374], [0.0, 12.312, 9.644], [-0.0, 1.628, 11.787], [2.161, 3.149, 11.808], [2.16, 4.684, 9.663], [-0.0, 12.3, 13.921], [-0.0, 1.646, 16.031], [2.193, 3.089, 16.023], [2.163, 4.699, 13.947], [0.0, 6.118, 1.156], [0.0, 7.747, 3.22], [2.16, 9.27, 3.221], [2.16, 10.748, 1.056], [0.0, 6.205, 5.363], [0.0, 7.739, 7.51], [2.16, 9.258, 7.518], [2.16, 10.792, 5.375], [-0.0, 6.204, 9.654], [-0.0, 7.737, 11.799], [2.16, 9.259, 11.81], [2.16, 10.793, 9.664], [-0.0, 6.221, 13.957], [-0.0, 7.695, 16.122], [2.16, 9.176, 16.037], [2.166, 10.794, 13.96], [4.32, 12.227, 1.156], [4.32, 1.638, 3.22], [6.48, 3.161, 3.22], [6.48, 4.639, 1.055], [4.32, 12.314, 5.363], [4.32, 1.63, 7.509], [6.479, 3.15, 7.517], [6.48, 4.683, 5.374], [4.32, 12.312, 9.653], [4.32, 1.627, 11.798], [6.478, 3.149, 11.808], [6.48, 4.684, 9.663], [4.32, 12.327, 13.952], [4.32, 1.57, 16.131], [6.446, 3.089, 16.023], [6.476, 4.699, 13.947], [4.32, 6.117, 1.156], [4.32, 7.747, 3.22], [6.479, 9.27, 3.221], [6.48, 10.748, 1.056], [4.32, 6.205, 5.362], [4.32, 7.739, 7.509], [6.479, 9.258, 7.518], [6.479, 10.792, 5.375], [4.32, 6.203, 9.652], [4.32, 7.74, 11.792], [6.48, 9.259, 11.81], [6.48, 10.793, 9.664], [4.32, 6.227, 13.949], [4.32, 7.692, 16.121], [6.479, 9.176, 16.037], [6.474, 10.794, 13.96], [-0.0, 0.095, 18.059], [-0.0, 1.411, 20.431], [2.155, 2.935, 20.425], [2.161, 4.514, 18.266], [0.0, 12.111, 22.593], [0.0, 1.437, 24.745], [2.163, 2.964, 24.75], [2.161, 4.48, 22.578], [-0.0, 6.102, 18.187], [-0.0, 7.522, 20.434], [2.155, 9.056, 20.415], [2.149, 10.625, 18.262], [-0.0, 6.008, 22.603], [0.0, 7.534, 24.766], [2.16, 9.066, 24.746], [2.161, 10.585, 22.579], [4.32, -0.029, 18.2], [4.32, 1.416, 20.433], [6.485, 2.935, 20.425], [6.479, 4.514, 18.266], [4.32, -0.1, 22.602], [4.32, 1.428, 24.764], [6.477, 2.964, 24.75], [6.478, 4.48, 22.578], [4.32, 6.106, 18.193], [4.32, 7.531, 20.434], [6.484, 9.056, 20.415], [6.49, 10.625, 18.262], [4.32, 6.012, 22.601], [4.32, 7.532, 24.766], [6.48, 9.066, 24.746], [6.478, 10.585, 22.579], [0.0, -0.092, 26.932], [-0.0, 1.435, 29.123], [2.163, 2.959, 29.081], [2.16, 4.482, 26.92], [0.0, 12.103, 31.268], [0.0, 1.457, 33.426], [2.16, 3.044, 33.495], [2.16, 4.471, 31.253], [-0.0, 6.015, 26.935], [0.0, 7.531, 29.107], [2.16, 9.061, 29.085], [2.176, 10.577, 26.92], [0.0, 5.997, 31.266], [0.0, 7.568, 33.425], [2.16, 9.154, 33.496], [2.161, 10.579, 31.251], [4.32, -0.087, 26.933], [4.32, 1.424, 29.106], [6.476, 2.959, 29.081], [6.48, 4.482, 26.92], [4.32, -0.111, 31.264], [4.32, 1.457, 33.424], [6.48, 3.044, 33.495], [6.479, 4.471, 31.253], [4.32, 6.015, 26.935], [4.32, 7.529, 29.109], [6.48, 9.061, 29.085], [6.463, 10.577, 26.92], [4.32, 5.997, 31.269], [4.32, 7.568, 33.426], [6.48, 9.154, 33.496], [6.479, 10.579, 31.251]]}, "run_times": ["r²SCAN+rVV10 relaxation of a strained layer in VASP, 2 runs (4 to 32 atoms): 77 to 1,670 s each on 16 vCPUs (AMD EPYC).", "r²SCAN and HSE06 levels of a strained layer in VASP, 2 runs (4 to 32 atoms): 84 to 1,742 s each on 16 vCPUs (AMD EPYC, Intel Xeon).", "r²SCAN levels of a strained layer, without and with spin–orbit coupling, in VASP, 2 runs (4 to 32 atoms): 62 to 1,912 s each on 16 vCPUs (AMD EPYC).", "r²SCAN relaxation of the superlattice in VASP (128 atoms): 3,708 s on 60 vCPUs (AMD EPYC)."]}